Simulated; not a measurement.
{"formula": "CsYAs2S7", "space_group": "C2", "property": "orbital make-up of the electronic states", "method": {"name": "r²SCAN+rVV10, with Löwdin's projections of the states", "program": "our DFT code", "known_error": "In our tests on 61 crystals, our DFT code and VASP agreed within 0.05 eV on a centre and 1 point on a share nine times in ten, but another choice of orbitals often changes a share by 10 to 60% of itself, and typically moves a centre by 0.1 eV, or by 0.3 for an early metal's d and 0.7 for a metal's p."}, "notes": ["Our DFT code projects the states on free atoms' orbitals, made orthogonal by Löwdin's method, and our own script averages over energy, so counts and shares are approximate.", "A shell's centre is the mean energy of the middle 80% of its filled states, over all its element's atoms, and its marks are the means around their 10% and 90% points. Its count includes its share of the bonds, so a formally empty shell has one too.", "Energies are from the valence-band top, and states are counted down to −17 eV. A shell may have gaps between its marks, so its centre is a mean and needn't be a level. Weight in a distant band can pull a mark far out, and the centre too.", "The shares of the highest filled and the lowest empty state are means over any states that are degenerate with them. Those within 0.3 eV can differ, since a flatter band nearby can outweigh that state.", "The rest of the states lies in shells that aren't named, such as most elements' outer s, or in no orbital, as between the atoms. Most metals' empty p shells aren't projected on, so their neighbours' counts and shares take in part of that weight.", "The empty d shell of Cs isn't projected on, so the other atoms' shares take in part of that weight.", "The d shell of Y is wide enough to take in part of the neighbours' states, so its weight in the filled states can be too high.", "These states are calculated without spin–orbit coupling, which would split Cs 5p.", "The remaining notes are on the crystal's structure and ground state.", "The gap in r²SCAN+rVV10 is typically 20 to 30% too narrow, by our tests."], "structure": {"cell": {"a": 9.208, "b": 10.254, "c": 6.648, "beta": 99.16}, "sites": [["Cs", "2a", 0, 0, 0], ["Y", "2b", 0, 0.6186, 0.5], ["As", "4c", 0.1924, 0.2656, 0.5973], ["S", "2b", 0, 0.128, 0.5], ["S", "4c", 0.1226, 0.4273, 0.7616], ["S", "4c", 0.1631, 0.6468, 0.1924], ["S", "4c", 0.2083, 0.7968, 0.6692]], "relaxed_in": "r²SCAN+rVV10", "starting_structure": "a calculated one from the Open Quantum Materials Database"}, "values": {"filled_shells": {"Cs 5p": {"electrons_per_atom": 6.0, "centre_eV": -7.11, "lower_mark_eV": -7.2, "upper_mark_eV": -7.0}, "Y 4d": {"electrons_per_atom": 1.7, "centre_eV": null, "lower_mark_eV": null, "upper_mark_eV": -0.6}, "As 4s": {"electrons_per_atom": 1.4, "centre_eV": -12.72, "lower_mark_eV": -15.5, "upper_mark_eV": -7.8}, "As 4p": {"electrons_per_atom": 2.7, "centre_eV": null, "lower_mark_eV": null, "upper_mark_eV": -3.4}, "S 3p": {"electrons_per_atom": 4.6, "centre_eV": -1.75, "lower_mark_eV": -5.1, "upper_mark_eV": -0.3}}, "shares_within_0.3_eV_of_the_valence_band_top_percent": {"S 3p": 96, "Y 4d": 1, "the rest": 2}, "shares_within_0.3_eV_of_the_conduction_band_bottom_percent": {"S 3p": 49, "As 4s": 25, "Y 4d": 16, "As 4p": 2, "the rest": 8}, "shares_of_the_highest_filled_state_percent": {"S 3p": 98, "Y 4d": 1, "the rest": 1}, "shares_of_the_lowest_empty_state_percent": {"S 3p": 44, "As 4s": 25, "Y 4d": 18, "As 4p": 2, "the rest": 11}}, "ground_state": {"method": "r²SCAN+rVV10", "program": "our DFT code", "energy_above_hull_meV_per_atom": 54, "magnetic_order": "none"}, "notes_on_the_results": {"notes": ["Part of Y 4d lies far down, among the s bands, which pull its lower mark down to −11.7 eV, and can pull its centre too, which comes out at −2.96 eV, so neither is given as a value.", "Part of As 4p lies far down, among the s bands, which pull its lower mark down to −12.3 eV, and can pull its centre too, which comes out at −6.52 eV, so neither is given as a value.", "The highest energy at which Cs 5p holds most of the states is −6.98 eV, and the next band begins 1.95 eV above that."]}, "run_times": {"this_property": ["Our DFT code, r²SCAN+rVV10 single point with density of states (11 atoms, 4×4×4 k-mesh, 576-point k-mesh for the density of states): 26 s on 16 vCPUs (AMD EPYC)."]}}